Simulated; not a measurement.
{"formula": "BaRh2Cu", "space_group": "R3m", "property": "plasma frequency and Fermi velocity", "method": {"name": "r²SCAN", "program": "The DFT code and BoltzTraP2 26.3.1", "known_error": "In our tests on 28 metals, its plasma frequencies missed the measured ones by 13% in the median and were mostly too high, most of all in the magnets Fe and FeSn, at 1.7 and 2.6 times the measured."}, "notes": ["BoltzTraP2 interpolated the bands from 1008 irreducible k-points. The sums over the Fermi surface are at 300 K, without spin–orbit coupling. The plasma frequency is Drude's, unscreened. All electrons are taken to have one mean free path λ, which isn't calculated. Correlations that make electrons heavier are left out.", "These are the figures of the magnetic order that is given, and can change much with that order.", "The remaining notes are on the crystal's structure and ground state.", "r²SCAN can give a metal moments that are too large, or that the real one lacks, and can choose the wrong order."], "caution": "The crystal's structure or ground state is in some doubt; see the notes after the results.", "values": {"plasma_frequency_eV": 3.24, "rms_fermi_velocity_1e5_m_per_s": 3.31, "resistivity_times_mean_free_path_1e-16_ohm_m2": 18.3, "lowest_plasma_frequency_eV": 0.88, "highest_plasma_frequency_eV": 3.92, "resistivity_times_mean_free_path_along_best_axis_1e-16_ohm_m2": 12.4, "resistivity_times_mean_free_path_along_worst_axis_1e-16_ohm_m2": 324}, "structure": {"cell": {"a": 4.359, "c": 16.445}, "sites": [["Ba", "3a", 0, 0, 0], ["Rh", "3a", 0, 0, 0.1839], ["Rh", "3a", 0, 0, 0.5084], ["Cu", "3a", 0, 0, 0.815]], "relaxed_in": "r²SCAN", "starting_structure": "a calculated one from the Alexandria database"}, "ground_state": {"method": "r²SCAN", "program": "dft", "energy_above_hull_meV_per_atom": 0, "magnetic_order": "antiferromagnetic", "kind_of_order_is_decided_in_this_method": false}, "notes_on_the_results": {"notes": ["The plasma frequency is 3.92 eV in the ab plane and 0.88 along c, with a root mean square of 3.24. On their own k-mesh, these sums have 0.83 states per eV and atom at the Fermi level.", "The resistivity times λ is 12.4 × 10⁻¹⁶ Ω m² in the ab plane and 324 along c, with a harmonic mean of 18.3.", "The remaining notes are on the crystal's structure and ground state.", "The magnetic order is undecided, since the lowest states are too close to rank with confidence.", "The ground state leaves out spin–orbit coupling, which is strong on Rh, and can change or remove the moments, and with them the order and any gap."]}, "run_times": {"this_property": ["r²SCAN single point with band energies, 8 runs (8 atoms, 1,352 k-points, spin-polarised): from 40 s (bands at 60 k-points) to 1.9 min (bands at 504 k-points) on 16 vCPUs (AMD EPYC), summing to 10 min.", "BoltzTraP2, band interpolation and Boltzmann transport, 4 runs (8 atoms, 10 bands): from 7 s (60 irreducible k-points) to 13 s (1,008 irreducible k-points) on 4 vCPUs (AMD EPYC), summing to 38 s.", "Together these used 2.7 vCPU-hours."]}}